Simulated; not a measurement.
{"property": "segregation of a dopant, solute or vacancy to a planar fault", "host": "Ru", "host_structure": "fcc", "fault": "coherent twin boundary on (1 1 1)", "guest": "Sc on a site of Ru", "series": ["Guests on sites of Ru at the coherent twin boundary on (1 1 1) in fcc Ru"], "definition": "A segregation energy is that of the cell with the guest at a site, less that with it at the reference, 8.7 Å from the fault's middle. A negative one means that the fault binds the guest.", "method": "r²SCAN, with plane waves and PAW, in a fixed periodic cell of 192 sites, in which the faults lie 17 Å apart and the guest 9.3 Å from its images. The learned potential PET-MAD, which knows no charge, relaxed 15 starts, with the guest or its neighbours pushed off each site. r²SCAN relaxed every atom, from each ideal site, keeping each start's symmetry. The plane waves faded out smoothly about a cutoff of 450 eV, with Gaussian smearing of 0.2 eV, and energies are taken to zero width. It was relaxed on 4×4×1 k-points, and its energy is on 7×7×2. The DFT code's search for lower electronic states ran on each final structure, on the coarser mesh, and included magnetic ones. PBEsol and RPBE repeated the main sites as single points on r²SCAN's structures, at 360 and 360 eV. The structures were scaled by 0.996 for PBEsol and 1.012 for RPBE, which brings the pure host to that functional's own volume. There is no spin–orbit coupling, and no vibration or temperature. Neighbours are listed out to 3.27 Å, or to 1.22 times the nearest one's distance if that is more.", "known_errors": "No segregation energy has been checked directly. The changes that they imply in an intrinsic fault's energy missed their check against four measured alloys of Cu and Ag, with 5 to 10% of solute: all fell, as measured, but the median error was 75% (8 mJ/m²), and the three of Cu fell too far. Wider or longer cells, or denser k-meshes, moved the energies of ten substitutional solutes in nonmagnetic elemental metals by 0.005 eV (5%) on average, and at most by 0.02. Larger cells weren't tried in compounds. A search with three times the starts and no symmetry changed one of 13 cases drawn at random, none of them an interstitial, by over 0.01 eV. That was Ni in TiN, by 0.06, which can leave its site in several directions. A metal's expansion is an estimate, corrected by the finer mesh's stress and a guessed stiffness, and can differ by 0.05 Å from its relaxed structure's.", "doubts": ["Some of these results are doubtful; see the notes after them."], "segregation_energy_on_the_site_nearest_the_fault's_middle_eV": {"r2SCAN": 0.217, "PBEsol": 0.193, "RPBE": 0.214}, "agreement": "The methods agree on the sign. They span 0.024, or 12% of their mean size.", "lowest_site_near_the_fault": {"height_ang": -4.36, "segregation_energy_eV": {"r2SCAN": -0.122, "PBEsol": -0.119, "RPBE": -0.109}}, "sites": [{"height_ang": 0.0, "segregation_energy_eV": {"r2SCAN": 0.217, "PBEsol": 0.193, "RPBE": 0.214}, "r2SCAN": {"without_the_guest": {"stacking": "hexagonal", "neighbours_ang": "6 Ru at 2.638, 6 Ru at 2.677", "bader_charge_e": 0.01}, "neighbours_ang": "6 Ru at 2.709, 6 Ru at 2.745", "move_off_the_site_ang": 0.0, "bader_charge_e": 1.5, "segregation_on_the_coarser_mesh_eV": 0.223}}, {"height_ang": -2.14, "segregation_energy_eV": {"r2SCAN": 0.09, "PBEsol": 0.069, "RPBE": 0.089}, "r2SCAN": {"without_the_guest": {"stacking": "cubic", "neighbours_ang": "3 Ru at 2.638, 6 Ru at 2.677, 3 Ru at 2.709", "bader_charge_e": 0.0}, "neighbours_ang": "6 Ru at 2.742, 6 Ru at 2.753", "move_off_the_site_ang": 0.08, "bader_charge_e": 1.51, "segregation_on_the_coarser_mesh_eV": 0.099}}, {"height_ang": -4.36, "segregation_energy_eV": {"r2SCAN": -0.122, "PBEsol": -0.119, "RPBE": -0.109}, "r2SCAN": {"without_the_guest": {"stacking": "cubic", "neighbours_ang": "3 Ru at 2.661, 6 Ru at 2.677, 3 Ru at 2.709", "bader_charge_e": -0.01}, "neighbours_ang": "6 Ru at 2.752, 3 Ru at 2.766, 3 Ru at 2.791", "move_off_the_site_ang": 0.01, "bader_charge_e": 1.53, "segregation_on_the_coarser_mesh_eV": -0.129}}, {"height_ang": -6.53, "segregation_energy_eV": {"r2SCAN": 0.041}, "r2SCAN": {"without_the_guest": {"stacking": "cubic", "neighbours_ang": "3 Ru at 2.661, 6 Ru at 2.677, 3 Ru at 2.682", "bader_charge_e": 0.01}, "neighbours_ang": "6 Ru at 2.751, 3 Ru at 2.762, 3 Ru at 2.772", "move_off_the_site_ang": 0.0, "bader_charge_e": 1.52, "segregation_on_the_coarser_mesh_eV": 0.042}}, {"height_ang": -8.72, "role": "the reference", "stands_at_eV": 0.0, "r2SCAN": {"without_the_guest": {"stacking": "cubic", "neighbours_ang": "6 Ru at 2.677, 6 Ru at 2.682", "bader_charge_e": 0.0}, "neighbours_ang": "6 Ru at 2.754, 6 Ru at 2.772", "move_off_the_site_ang": 0.0, "bader_charge_e": 1.53}}], "change_in_the_fault's_energy_for_each_percent_of_those_sites_mJ_per_m2": {"about": "It's an estimate for dilute guests spread at random, with no segregation. One part sums the energies on the 5 atomic planes of Ru nearest the fault, and is uncertain by about 5.3, from the reference alone. The other is from the fault's own stress, as each per cent changes the lattice by +0.148%, taken as alike along all axes.", "r2SCAN": -1.7, "its_parts": {"from_the_sites": 3.9, "from_the_lattice": -5.7}}, "relaxation_volume_at_the_reference_from_the_cell's_pressure_r2SCAN_ang3": 6.0, "clean_fault_r2SCAN": {"energy_mJ_per_m2": -252, "expansion_along_the_normal_ang": -0.04, "volume_for_each_site_ang3": 13.53}, "perfect_crystal_r2SCAN": {"space_group": "Fm-3m (225)", "unstrained_cell_to_which_the_indices_refer": {"a_ang": 3.786, "b_ang": 3.786, "c_ang": 3.786, "alpha": 90.0, "beta": 90.0, "gamma": 90.0}, "bulk_modulus_at_fixed_shape_and_sites_GPa": 332}, "structures_r2SCAN": {"about": "The atoms are those nearest the guest, in Å from it, with z along the fault's normal.", "cell_ang": [[8.031, -4.636, 0.0], [0.0, 9.273, 0.0], [0.0, 0.0, 34.883]], "at_a_height_of_0.0_ang": ["Sc 0.000 0.000 0.000", "Ru 1.351 2.348 0.000", "Ru 2.709 -0.004 0.000", "Ru -1.358 -2.344 0.000", "Ru 1.358 -2.344 0.000", "Ru -2.709 -0.004 0.000", "Ru -1.351 2.348 0.000", "Ru -1.394 0.805 -2.224", "Ru -1.394 0.805 2.224", "Ru 0.000 -1.610 -2.224", "Ru 0.000 -1.610 2.224", "Ru 1.394 0.805 -2.224", "Ru 1.394 0.805 2.224", "Ru -2.658 -1.535 -2.128", "Ru -2.658 -1.535 2.128", "Ru 2.658 -1.535 -2.128", "Ru 2.658 -1.535 2.128", "Ru 0.000 3.069 -2.128", "Ru 0.000 3.069 2.128", "Ru 4.012 0.786 -2.143", "Ru 4.012 0.786 2.143", "Ru -2.686 3.082 -2.143", "Ru -2.686 3.082 2.143", "Ru -1.326 -3.867 -2.143", "Ru -1.326 -3.867 2.143", "Ru 1.326 -3.867 -2.143", "Ru 1.326 -3.867 2.143", "Ru 2.686 3.082 -2.143", "Ru 2.686 3.082 2.143", "Ru -4.012 0.786 -2.143"], "at_the_reference": ["Sc 0.000 0.000 0.000", "Ru 1.377 2.385 0.000", "Ru 2.754 0.000 0.000", "Ru -1.377 -2.385 0.000", "Ru 1.377 -2.385 0.000", "Ru -2.754 0.000 0.000", "Ru -1.377 2.385 0.000", "Ru 1.381 0.797 -2.267", "Ru -1.381 -0.797 2.267", "Ru 1.381 -0.797 2.267", "Ru 0.000 -1.595 -2.267", "Ru 0.000 1.595 2.267", "Ru -1.381 0.797 -2.267", "Ru 2.647 1.528 2.171", "Ru -2.647 -1.528 -2.171", "Ru 0.000 -3.056 2.171", "Ru 2.647 -1.528 -2.171", "Ru -2.647 1.528 2.171", "Ru 0.000 3.056 -2.171", "Ru 1.332 0.769 4.373", "Ru -1.332 -0.769 -4.373", "Ru 0.000 -1.538 4.373", "Ru 1.332 -0.769 -4.373", "Ru -1.332 0.769 4.373", "Ru 0.000 1.538 -4.373", "Ru -4.005 -0.783 2.201", "Ru 2.680 3.077 -2.201", "Ru -2.680 -3.077 2.201", "Ru 4.005 0.783 -2.201", "Ru 4.015 2.318 0.000"]}, "notes_on_the_results": {"doubts": ["The two farthest sites differ by 0.041 eV, or 19% of the largest energy near the fault, so the reference is that uncertain."]}, "run_times": ["r²SCAN relaxation of the perfect crystal, in the DFT code (1 atoms): 14 s on 8 vCPUs (AMD EPYC).", "r²SCAN relaxation of a fault, with single points of it and of the perfect crystal, in the DFT code (16 atoms): 452 s on 16 vCPUs (AMD EPYC).", "a search of a guest's sites and forms on the learned potential PET-MAD (192 atoms): 94 s on 16 vCPUs (AMD EPYC).", "r²SCAN runs of the wide cell without a guest, in the DFT code, 2 runs (192 atoms): 129 to 582 s each on 16 vCPUs (AMD EPYC).", "r²SCAN relaxation and single point of a guest at one site, in the DFT code, 5 runs (192 atoms): 1,562 to 3,151 s each on 32 vCPUs (AMD EPYC, Intel Xeon).", "PBEsol search for the perfect crystal's volume, in the DFT code (1 atoms): 8 s on 8 vCPUs (AMD EPYC).", "PBEsol single points on r²SCAN's structures, in the DFT code, 4 runs (192 atoms): 1,205 to 2,869 s each on 16 vCPUs (Intel Xeon 6975P-C, Intel Xeon Platinum 8259CL).", "RPBE search for the perfect crystal's volume, in the DFT code (1 atoms): 7 s on 8 vCPUs (AMD EPYC).", "RPBE single points on r²SCAN's structures, in the DFT code, 4 runs (192 atoms): 1,078 to 3,484 s each on 16 vCPUs (AMD EPYC 9755, Intel Xeon 6975P-C, Intel Xeon Platinum 8259CL)."]}